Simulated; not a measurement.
{"formula": "AgTeSe2", "space_group": "Pmn2_1", "property": "Bader charges", "method": {"name": "r²SCAN+rVV10, with Bader's analysis of the density", "program": "our DFT code", "known_error": "In our tests on over 100 crystals, our DFT code's and VASP's mean charges of an element differed by 0.01 e in the median, and by about 0.3 e at most, in perchlorates, where our DFT code's match a calculation with all the electrons."}, "notes": ["A Bader charge is not an oxidation state: in a salt it's usually smaller, and in an alloy it also counts how the atoms share the space.", "Our own script averages the atoms' charges, and gives any maximum of the density on a bond between two like atoms of a non-metal or metalloid to those atoms.", "Electrons between the atoms, as in an electride, count as an atom's unless the density has a maximum there.", "The values leave out spin–orbit coupling."], "caution": "The crystal's structure or ground state is in some doubt; see the notes after the results.", "structure": {"cell": {"a": 3.716, "b": 7.752, "c": 7.413}, "sites": [["Ag", "2a", 0, 0.1887, 0], ["Te", "2a", 0, 0.7198, 0.0224], ["Se", "2a", 0, 0.4537, 0.2064], ["Se", "2a", 0, 0.9381, 0.2768]], "relaxed_in": "r²SCAN+rVV10", "starting_structure": "a calculated one from the Alexandria database"}, "values": {"mean_charges_e": {"Ag": 0.35, "Te": 0.54, "Se": -0.45}, "mean_basin_volumes_Å3": {"Ag": 22.2, "Te": 28.6, "Se": 28.0}}, "ground_state": {"method": "r²SCAN+rVV10", "program": "our DFT code", "energy_above_hull_meV_per_atom": 60, "magnetic_order": "none"}, "notes_on_the_results": {"notes": ["The remaining notes are on the crystal's structure and ground state.", "Another structure of this formula, one from Alexandria in space group P4/mmm, lies 29 meV per atom below the crystal."]}, "run_times": {"this_property": ["Our DFT code, r²SCAN+rVV10 single point with Bader charges (8 atoms, 400 k-points): 84 s on 4 vCPUs (Intel Xeon)."]}}